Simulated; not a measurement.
{"formula": "Zn3InGaO6", "space_group": "R3m", "property": "point defect", "of": {"defect": "In on Ga's site"}, "method": {"name": "r²SCAN supercell at one k-point, searched from several starting structures in PBEsol, corrected for its size, and set against HSE06's band edges", "program": "VASP 6.6.1, with our DFT code for the band edges and the permittivity, and pydefect 0.10.1 for the correction"}, "notes": ["Charges from +2 to −2 were calculated, in a supercell of 99 atoms whose images lie 9.9 Å apart. There, at one mean-value k-point, away from Γ, VASP relaxed 17 defect structures with PBEsol, and then, with r²SCAN, the best at each charge that the defect held. A relaxation stops, often at its first step in the second functional, once it is predicted to gain under 4 meV more in the first or 8 meV in the second, and that gain is counted. One that runs out of steps may have up to 50 meV left. The size correction (after Kumagai and Oba) uses a static permittivity of 9.6 to 11.5 by axis.", "O₂ is taken as no richer than at 1000 K and 1 bar, and all else is at 0 K.", "An electron that might trap itself beside it wasn't sought. Only the nearest neighbours are listed, so longer bonds may be left out. HSE06 often makes so wide a gap too narrow, by a few tenths of an eV or, in the widest, by over 2 eV, so levels may lie further from one edge or both than is given, and one just inside the true gap may be missed. The edges' error also passes into the formation energies of charged states, and of those with a shallow or localised carrier.", "The remaining notes are on the crystal's structure and ground state.", "The gap of an oxide of Zn, Cd, In or tetravalent Sn in r²SCAN is often half the real one."], "caution": "Some of these results are doubtful; see the notes after them.", "values": {"host_band_gap_eV": 2.8, "stable_charges": [0], "transition_levels": [], "formation_energy_with_fermi_level_at_valence_band_top_eV": {"0": 0.56}, "formation_energy_with_fermi_level_in_mid_gap_eV": 0.56, "growth_for_these_energies": {"favours_the_defect": "most", "chemical_potentials_from_elements_at_0_K_eV": {"In": 0.0, "Ga": -0.78}, "in_equilibrium_with": ["the phases into which the crystal would decompose, in its place", "solid In₂O₃ from the Materials Project", "solid ZnO from the Materials Project", "solid ZnGa₂O₄ from the Materials Project"]}}, "structure": {"cell": {"a": 3.288, "c": 41.393}, "sites": [["Zn", "3a", 0, 0, 0], ["Zn", "3a", 0, 0, 0.1243], ["Zn", "3a", 0, 0, 0.5197], ["In", "3a", 0, 0, 0.2599], ["Ga", "3a", 0, 0, 0.3955], ["O", "3a", 0, 0, 0.0624], ["O", "3a", 0, 0, 0.1719], ["O", "3a", 0, 0, 0.3481], ["O", "3a", 0, 0, 0.4431], ["O", "3a", 0, 0, 0.5671], ["O", "3a", 0, 0, 0.9528]], "relaxed_in": "r²SCAN", "starting_structure": "a calculated one from the Materials Project"}, "ground_state": {"method": "r²SCAN", "program": "our DFT code", "energy_above_hull_meV_per_atom": 14, "magnetic_order": "none"}, "notes_on_the_results": {"notes": ["Aligned by the mean electrostatic potential, HSE06's valence-band top lies 0.92 eV below r²SCAN's, and its conduction-band bottom 0.32 eV above r²SCAN's, whose gap is 1.55 eV with the supercell's settings. Unless it is said below, a deep level stays put while those edges move, so its depth changes by that edge's shift.", "The defect is neutral at every Fermi level, with no level in the gap.", "At a charge of 0, it has 5 O at 2.04 to 2.11 Å, where Ga had 5 O at 1.90 to 1.97 Å.", "These energies put the crystal 14 meV per atom above its competing phases of other formulas, which is within the functional's error, so it is taken as level with them, which narrows the chemical potentials' range or fixes them.", "With the Fermi level at the valence-band top, the formation energy is 2.35 eV at a charge of +2. By these runs that charge is never stable, and in a larger cell the defect may not keep it."], "on_the_method": {"known_error": "This sort of defect wasn't checked systematically, but donors' levels deeper than 0.1 eV were 0.4 eV from measured ones on average, and anion vacancies' 0.6 eV; formation energies were 0.5 eV off for Schottky and Frenkel pairs, nearly all in halides, and a like calculation of neutral oxygen vacancies was 0.8 eV off."}}, "run_times": {"this_property": ["Our DFT code, r²SCAN single point (11 atoms, 100 k-points): 7 s on 4 vCPUs (Intel Xeon Platinum 8488C).", "Our DFT code, HSE06 single point with band energies (11 atoms, 100 k-points, bands at 1 k-point): 48 s on 16 vCPUs (AMD EPYC).", "Our DFT code, r²SCAN single point with band energies (11 atoms, 169 k-points, bands at 4 k-points): 10 s on 4 vCPUs (AMD EPYC).", "Our DFT code, r²SCAN DFPT Γ-point phonons, permittivity and Born charges with their ground state (11 atoms, 128 k-points, further k-points of its own for the field's response): 62 s on 16 vCPUs (AMD EPYC).", "pydefect, finite-size charge corrections, 17 runs: 2 to 3 s each on 4 vCPUs, summing to 39 s.", "Its runs, timed or not, include those on the perfect crystal, and any on an element, but not those behind its hull of competing phases."]}}